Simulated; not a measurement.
{"formula": "Hg4TeSe2S", "space_group": "I-42m", "property": "core-level shift in X-ray photoemission", "of": {"line": "Te 3d", "reference": "NiTe₂, in space group 164"}, "method": {"name": "r²SCAN without spin–orbit coupling, with a core electron taken out of one atom in a supercell of 64 atoms, and the valence electrons relaxed (ΔSCF). Our own script subtracts the reference crystal's result", "program": "VASP 6.6.1", "known_error": "In our tests on 43 lines of metals it missed the measured shifts by 0.3 eV on average, and Pd's and Pt's in intermetallics were about 0.6 too high."}, "notes": ["A positive shift is a higher binding energy than the reference's. The initial-state part is from the level's depth in the ground state, and the screening part is positive where the hole is screened less well than in the reference. Satellites, vibrations and surfaces are left out.", "The level's depth is from the crystal's own cell, and the screening part from two runs of the supercell with the same settings, with the hole and without. There the hole's atom is a species of its own, and the others may have softer PAW files.", "The reference was calculated at its measured structure."], "caution": "Some of these results are doubtful; see the notes after them.", "values": {"binding_energy_from_the_fermi_level_eV": 572.06, "binding_energy_shift_eV": -0.56, "initial_state_part_eV": -0.95, "screening_part_eV": 0.4, "counted_from": "the Fermi level", "reference_counted_from": "the Fermi level"}, "structure": {"cell": {"a": 6.181, "c": 12.323}, "sites": [["Hg", "8i", 0.2331, 0.2331, 0.374], ["Te", "2a", 0, 0, 0], ["Se", "4d", 0, 0.5, 0.25], ["S", "2b", 0, 0, 0.5]], "relaxed_in": "r²SCAN+rVV10", "starting_structure": "a calculated one from the Alexandria database"}, "ground_state": {"method": "r²SCAN+rVV10", "program": "our DFT code", "energy_above_hull_meV_per_atom": 30, "magnetic_order": "none"}, "notes_on_the_results": {"notes": ["The crystal has too few states at the Fermi level to take the hole's electron, so the supercell is left charged, with no correction for that. The energies may be too low by 0.1 to 0.3 eV.", "The remaining notes are on the crystal's structure and ground state.", "The ground state's bands, in r²SCAN+rVV10, touch or overlap only slightly, and that functional can close a real gap."]}, "run_times": {"this_property": ["VASP, r²SCAN ground state with its core levels, 2 runs: 87 s (3 atoms, 3,757 k-points) and 95 s (8 atoms, 392 k-points) on 16 vCPUs.", "VASP, r²SCAN ΔSCF core-level binding energy from a ground state and a core-hole run, 3 runs: from 9.9 min to 12 min (both of those: 64 atoms, 16 k-points) on 16 vCPUs, summing to 32 min.", "Together these used 9.3 vCPU-hours.", "Its runs, timed or not, include those on its reference."]}}